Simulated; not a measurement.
{"step": "CH2CH(CH2)O* + O* → CH2CH(CH)O* + OH*", "face": "Ir(111)", "about": "Part of a network of reactions for the thermal atomic layer deposition of Ir on itself. The slab was cut from the crystal at rev-vdW-DF2's lattice (a = 3.859 Å), and is 11.1 Å thick, with its lowest 67% of atoms held. In rev-vdW-DF2's tests of this slab with Cl, CO and an adatom, a finer k-mesh than the energies' moved an energy of adsorption by up to 0.02 eV (1.0%), a wider cell (where the site was the same) by 0.05 eV (2.3%), and more held layers by 0.06 eV (2.9%), where the percentages are of those energies' mean size.", "method": "Plane-wave PAW DFT in our DFT code. rev-vdW-DF2 made the structures and vibrations, from starts that learned potentials proposed, and r²SCAN+rVV10, optB88-vdW and RPBE are single points on those structures. optB88-vdW is close kin to rev-vdW-DF2, so their agreement shows little, and RPBE has no dispersion, so it binds large fragments too weakly. A star marks what is adsorbed. Each fragment is alone in its cell on a clean face, where a film that grows is crowded and rough. Energies are electronic, with no zero-point energy unless they say so. The slab is Ir96, with its lowest 64 atoms held, in a cell of 1.03 nm² by 27.5 Å, with a dipole correction. Its k-mesh is 2×2 shifted for structures and 3×3 shifted for energies, which are extrapolated from a Gaussian smearing of 0.2 eV. Each energy had a search for lower electronic states. rev-vdW-DF2's also tested for a magnet, and the other methods have spin only where it found one. Wavenumbers are with the slab held still, so by the reduced mass the stretch of a bond to one of its atoms is too low, by up to about half where that atom is much the lighter. Reactants and products are each at their lowest found, and apart, from runs that aren't among those timed here. Atoms count as bonded within 1.22 times the sum of their covalent radii plus 0.1 Å, and hollows of different stacking aren't told apart.", "search": "The learned potential PET-MAD began 18 scans and 40 guesses with the bonds half made, and refined the lowest, which it also tried at 24 other places. Another learned potential climbed from 32 copies of the lowest tops. DFT tried 1 of the lowest paths, and a lower one may exist. Moves between sites and conformers are taken to be faster than the step. One calculator jumped between all these structures, which is the likely cause of any warning on its trajectory's energy.", "known_errors": ["Against 15 barriers of small molecules on Ru, Rh, Ir and NiAl, derived from measurements (three are those of functionals that match molecular beams, one of them RPBE), the mean absolute error was 0.41 eV (46% of the mean size) in rev-vdW-DF2, 0.50 (55%) in r²SCAN+rVV10, 0.35 (39%) in optB88-vdW and 0.16 (18%) in RPBE. On average rev-vdW-DF2 put the 7 from the gas 0.56 eV (77%) too low, the 5 splittings on the surface 0.29 eV (31%) too low and the 3 recombinations 0.28 eV (22%) too high. In rev-vdW-DF2, 29 differences between them of over 0.2 eV (0.87 on average) were 58% off, and 86% had the right sign. So rev-vdW-DF2 missed our pass mark (0.2 eV and 25%, with differences under 50% off and 85% right in sign). RPBE met it. Trends between faces are barely tested. No measured case had a halogen, a precursor or a large ligand, or was on Mo or a silicide.", "A random 162 steps were searched again on PET-MAD alone, about three times as hard and from another seed. In rev-vdW-DF2 its top was over 0.1 eV lower (about 14% of a typical barrier) in 24, and that much higher in 11. Only 10 of the lower ones were converged saddles that lead to the products, and those were at most 0.5 eV lower.", "As a test of the program alone, VASP made r²SCAN+rVV10 single points on the same structures for 1099 steps of smaller fragments without spin. Its barriers differed from our DFT code's by a mean 0.004 eV (0.6% of their mean size), and by at most 0.03."], "outcome": "The top is a saddle that was converged on DFT's forces, with a negative curvature along its mode. DFT relaxations from its two sides gave the structures before and after it. Those could stop at 0.05 eV/Å, so either may be a shelf and no true minimum.", "top_above_the_reactants_eV": {"rev-vdW-DF2": 1.3, "r²SCAN+rVV10": 1.41, "optB88-vdW": 1.36, "RPBE": 1.36, "range": "0.11 eV, 8% of their mean size (0.11 eV without RPBE)"}, "reaction_energy_eV": {"rev-vdW-DF2": 0.75, "r²SCAN+rVV10": 0.72, "optB88-vdW": 0.77, "RPBE": 0.71, "range": "0.06 eV, 8% of their mean size (0.05 eV without RPBE)", "signs": "agree"}, "rates": {"about": "By transition-state theory, at kT/h over the highest in free energy of the top and the two sides, with no tunnelling, diffusion or count of equivalent paths. Where two fragments meet, a constant is per site, and is to be multiplied by both coverages. The adsorbate's atoms vibrate harmonically on a rigid slab, with imaginary modes and those under 50 cm⁻¹ raised to that, which understates the entropy of what is loosely bound.", "°C": [200, 300, 400], "forward": {"rev-vdW-DF2_zero_point_change_to_the_top_eV": -0.17, "rev-vdW-DF2_prefactor_over_the_top_at_300_°C_per_s": "6.4e+12", "log10_rate_constant_per_s": {"rev-vdW-DF2": [0.7, 2.9, 4.4], "r²SCAN+rVV10": [-0.4, 2.0, 3.6], "optB88-vdW": [0.1, 2.4, 4.0], "RPBE": [0.1, 2.4, 4.0], "range": [1.1, 0.9, 0.8], "range_without_RPBE": [1.1, 0.9, 0.8]}}, "backward": {"rev-vdW-DF2_zero_point_change_to_the_top_eV": -0.13, "rev-vdW-DF2_prefactor_over_the_top_at_300_°C_per_s": "1.8e+12", "log10_rate_constant_per_s": {"rev-vdW-DF2": [7.8, 8.6, 9.1], "r²SCAN+rVV10": [6.4, 7.4, 8.2], "optB88-vdW": [7.4, 8.2, 8.9], "RPBE": [6.8, 7.8, 8.4], "range": [1.4, 1.2, 0.9], "range_without_RPBE": [1.4, 1.2, 0.9]}}}, "in_rev-vdW-DF2": {"apart": {"CH2CH(CH2)O*": "C to 1 Ir (×2); O to 1 Ir", "O*": "O to 3 Ir", "CH2CH(CH)O*": "C to 1 Ir (×2); O to 1 Ir", "OH*": "O to 2 Ir"}, "along_the_path": {"before": {"eV_against_the_top_on_the_structures_mesh": -1.33, "parting_C6–H8_Å": 1.1, "forming_H8–O10_Å": 2.46, "bonded": "C to 1 Ir (×2); O to 1 Ir; O to 3 Ir"}, "top": {"eV_against_the_top_on_the_structures_mesh": 0.0, "parting_C6–H8_Å": 1.39, "forming_H8–O10_Å": 1.23, "bonded": "C to 1 Ir (×2); O to 1 Ir; O to 2 Ir"}, "after": {"eV_against_the_top_on_the_structures_mesh": -0.43, "parting_C6–H8_Å": 2.2, "forming_H8–O10_Å": 0.98, "bonded": "C to 1 Ir (×2); O to 1 Ir; O to 2 Ir"}}, "at_the_top": {"bonds_to_the_slab_Å": {"C1–Ir(s)": [2.11], "C6–Ir(s)": [2.0], "O9–Ir(s)": [1.97], "O10–Ir(s)": [2.08, 2.09]}, "own_bonds_Å": {"C1–C4": 1.55, "C4–C6": 1.51, "C6–H8": 1.39, "C4–O9": 1.41, "H8–O10": 1.23}, "bader_charge_e": -1.09, "bader_charges_e": {"C1": -0.12, "C4": 0.52, "C6": -0.28, "O9": -0.9, "O10": -0.81}, "work_function_eV": {"clean": 5.75, "with_it": 5.31}, "d_band_centre_of_the_bonded_atoms_when_clean_eV": -2.13, "largest_move_of_a_slab_atom_Å": 0.12, "wavenumbers_cm-1": "1521i 153 167 199 258 339 425 458 481 495 516 575 685 716 780 839 880 936 1027 1074 1121 1156 1193 1226 1270 1369 2849 2931 2959 2993", "structure_Å": "C1 0.00 0.00 2.21; H2 0.85 0.56 2.62; H3 -0.01 -1.01 2.65; C4 -1.31 0.76 2.56; H5 -1.37 0.88 3.66; C6 -2.46 -0.06 2.04; H7 -2.68 -0.95 2.66; H8 -3.68 0.62 2.04; O9 -1.26 2.07 2.04; O10 -4.73 1.12 1.64; Ir(s) 0.20 -0.17 0.11; Ir(s) -2.54 -0.22 0.05; Ir(s) -1.21 2.24 0.08; Ir(s) -5.29 -0.15 0.08; Ir(s) -3.99 2.22 0.03"}}, "run_times": ["a search for a fragment's poses with the learned potential PET-MAD (105 atoms): 765 s on 16 vCPUs (AMD EPYC).", "a search for a step's saddles with the learned potential PET-MAD (106 atoms): 926 s on 16 vCPUs (AMD EPYC).", "rev-vdW-DF2 search for a saddle and its ends in our DFT code, with the learned potential PET-MAD choosing the steps (106 atoms): 1,008 s on 16 vCPUs (AMD EPYC).", "rev-vdW-DF2 relaxation of a slab in our DFT code (96 atoms): 58 s on 16 vCPUs (AMD EPYC).", "rev-vdW-DF2 single point on a slab in our DFT code, with a search for lower electronic states, 3 runs (96 to 106 atoms): 30 to 739 s each on 16 vCPUs (AMD EPYC).", "r²SCAN+rVV10 single point on a slab in our DFT code, with a search for lower electronic states, 2 runs (96 to 106 atoms): 206 to 421 s each on 16 vCPUs (AMD EPYC).", "optB88-vdW single point on a slab in our DFT code, with a search for lower electronic states, 2 runs (96 to 106 atoms): 52 to 121 s each on 16 vCPUs (AMD EPYC).", "RPBE single point on a slab in our DFT code, with a search for lower electronic states, 2 runs (96 to 106 atoms): 39 to 77 s each on 16 vCPUs (AMD EPYC).", "searches for saddles and their ends with a learned potential, and not DFT (106 atoms): 11 s on one shared H100.", "rev-vdW-DF2 force constants of an adsorbate by finite differences in our DFT code, 2 runs (106 atoms): 615 to 634 s each on 16 vCPUs (AMD EPYC)."]}